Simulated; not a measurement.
{"formula": "NaCuZrS3", "space_group": "Cmcm", "property": "Seebeck coefficient against doping and temperature", "of": {"carriers": "electrons"}, "method": {"name": "Boltzmann equation at a constant relaxation time, on HSE06's bands with spin–orbit coupling, as our own script fitted them to its levels and r²SCAN's", "program": "The DFT code and BoltzTraP2 26.3.1", "known_error": "In our tests on 16 doped crystals with gaps under 1 eV in r²SCAN, it missed 66 measured coefficients by 20 μV/K in the median, and nine in ten by under 70. Our checks add no k-points between the lines that a note describes, so a value can occasionally be off by several times what they show, above all where many bands cross near an edge, as in a supercell."}, "notes": ["Each mass is that of one parabolic band with as many electrons and the same conductivity or Seebeck coefficient.", "While one sign of carrier conducts, the coefficient depends on how the relaxation time changes with energy, and not on its length. The second set of values has scattering in proportion to the density of states, which in doped crystals missed measurements by more, nearly always falling short, and sometimes had the wrong sign.", "The highest power factor is sought among the dopings of 10¹⁷ to 10²¹ per cm³ that give the coefficient the carriers' own sign, and leave the Fermi level within 0.5 eV of the gap.", "Doping only moves the Fermi level in the static crystal's bands, which is crude at 10²¹ per cm³. Phonon drag and polarons are left out, and whether the crystal can be so doped or so heated isn't calculated.", "The remaining notes are on the crystal's structure and ground state.", "r²SCAN puts Cu's and Ag's filled d levels too high, so such a compound's gap is typically 0.6 to 1.1 eV too narrow, and can close."], "caution": "Some of these results are doubtful; see the notes after them.", "structure": {"cell": {"a": 3.704, "b": 12.969, "c": 9.782}, "sites": [["Na", "4c", 0, 0.2501, 0.25], ["Cu", "4c", 0, 0.5302, 0.25], ["Zr", "4a", 0, 0, 0], ["S", "4c", 0, 0.9229, 0.25], ["S", "8f", 0, 0.3693, 0.5604]], "relaxed_in": "r²SCAN", "starting_structure": "a calculated one from the Materials Project"}, "values": {"net_doping_per_cm3": [1e+18, 1e+19, 1e+20, 1e+21], "seebeck_coefficient_microvolt_per_K": {"300 K": [-549, -355, -188, -65], "600 K": [-670, -472, -280, -103], "900 K": [-713, -517, -320, -129]}, "seebeck_coefficient_with_scattering_by_density_of_states_microvolt_per_K": {"300 K": [-457, -262, -97, -62], "600 K": [-588, -392, -210, -105], "900 K": [-665, -471, -281, -127]}, "seebeck_coefficient_by_axis_microvolt_per_K": {"a": {"300 K": [-558, -364, -195, -68], "600 K": [-677, -479, -286, -106], "900 K": [-718, -522, -325, -130]}, "b": {"300 K": [-495, -299, -120, -3], "600 K": [-581, -383, -190, null], "900 K": [-624, -426, -229, null]}, "c": {"300 K": [-518, -323, -158, -20], "600 K": [-622, -424, -232, -59], "900 K": [-668, -488, -294, -144]}}, "conductivity_over_relaxation_time_1e18_per_ohm_m_s": {"300 K": [0.039, 0.39, 3.7, 32], "600 K": [0.035, 0.35, 3.4, 31], "900 K": [0.032, 0.32, 3.2, 30]}, "conductivity_over_relaxation_time_by_axis_1e18_per_ohm_m_s": {"a": {"300 K": [0.098, 0.98, 9.7, 92], "600 K": [0.094, 0.94, 9.4, 89], "900 K": [0.09, 0.9, 9.0, 85]}, "b": {"300 K": [0.011, 0.11, 0.85, 2.1], "600 K": [0.0056, 0.056, 0.48, null], "900 K": [0.0034, 0.034, 0.31, null]}, "c": {"300 K": [0.0067, 0.065, 0.55, 2.8], "600 K": [0.0043, 0.043, 0.4, 2.3], "900 K": [0.0033, 0.033, 0.31, 2.3]}}, "undoped_seebeck_coefficient_microvolt_per_K": {"600 K": 79, "900 K": 42}, "undoped_seebeck_coefficient_with_scattering_by_density_of_states_microvolt_per_K": {"600 K": 336, "900 K": 268}, "undoped_seebeck_coefficient_by_axis_microvolt_per_K": {"a": {"600 K": -69, "900 K": -107}, "b": {"600 K": -1138, "900 K": -629}, "c": {"600 K": 1045, "900 K": 810}}, "undoped_conductivity_over_relaxation_time_1e18_per_ohm_m_s": {"600 K": 1.3e-05, "900 K": 0.0021}, "undoped_conductivity_over_relaxation_time_by_axis_1e18_per_ohm_m_s": {"a": {"600 K": 3.1e-05, "900 K": 0.0052}, "b": {"600 K": 1e-06, "900 K": 0.00012}, "c": {"600 K": 6.1e-06, "900 K": 0.0011}}, "undoped_carriers_of_each_sign_per_cm3": {"600 K": 170000000000000.0, "900 K": 3.1e+16}, "fermi_level_above_the_conduction_band_bottom_eV": {"300 K": [-0.09, -0.03, 0.04, 0.18], "600 K": [-0.26, -0.14, -0.01, 0.17], "900 K": [-0.44, -0.26, -0.08, 0.16]}, "conductivity_mass_in_electron_masses": {"300 K": [0.73, 0.73, 0.76, 0.87], "600 K": [0.81, 0.81, 0.83, 0.9], "900 K": [0.87, 0.87, 0.88, 0.95]}, "seebeck_mass_in_electron_masses": {"300 K": [1.5, 1.6, 1.9, 2.2], "600 K": [2.0, 2.0, 2.0, 1.9], "900 K": [1.9, 1.9, 1.9, 1.6]}, "highest_power_factor_over_relaxation_time_1e10_W_per_m_K2_s": {"300 K": 18, "600 K": 40, "900 K": 54}, "doping_at_that_power_factor_per_cm3": {"300 K": 4e+20, "600 K": 5e+20, "900 K": 6e+20}, "seebeck_coefficient_at_that_power_factor_microvolt_per_K": {"300 K": -110, "600 K": -159, "900 K": -173}, "gap_of_these_bands_eV": 1.4}, "ground_state": {"method": "r²SCAN", "program": "dft", "energy_above_hull_meV_per_atom": 0, "magnetic_order": "none"}, "notes_on_the_results": {"notes": ["The bands are r²SCAN's, corrected by a fit to HSE06's own levels at 39 k-points. Near the edges the fit misses a point that is left out of it by about 6 meV, on average.", "The bands have a gap of 1.40 eV, against a gap of 0.79 eV in r²SCAN with spin–orbit coupling.", "Within 0.3 eV of their bottom, the conduction bands have minima at the zone-boundary point k = (0, 1, 0) (one valley) and at Γ (one valley, 0.08 eV higher). Here k is in the reciprocal axes of the conventional cell. Valleys with a barrier of under 15 meV between them count as one. Where two bands cross, the interpolation can make the crossing look like a valley.", "The sums count the calculated bands' states within 1.2 eV of the band edges, with BoltzTraP2's limit on the Fermi function's argument (fd._FD_XMAX) set to 60. For the second set, our script finds the mean squared velocity at each energy in bins of 0.005 meV, on up to eight randomly shifted k-meshes.", "BoltzTraP2 interpolated the bands from 779 k-points that symmetry leaves distinct, and misses further points near the edges by about 1 meV. The crystal's lattice planes lie up to 9.8 Å apart, so each k-point near a band edge was put on a line of 16 across the zone, at right angles to those planes. As a check, the sums were repeated with lines of half as many, and with a Fourier series that is smoother from one line to the next, each time with other random shifts. That changes the given tables of Seebeck coefficients and conductivities by 2% or less, with a coefficient's size taken as at least 86 μV/K and at most 500. The values along an axis are null wherever it conducts under 2% as well as the best, since the fit's errors of a few meV can exceed the bands' own dispersion along it.", "The undoped values hang on the gap, and the coefficient above all on the assumption that electrons and holes have the same relaxation time. At 600 and 900 K they hold only for a perfect crystal, since a real one's defects can outnumber so few carriers. At 300 K so few carriers cross the gap that they aren't given.", "The values without an axis are for grains of all orientations side by side. It can conduct under 5% as well along b and along c as it does at best, so the coefficient there is of little use, and a few carriers of the other sign can set it."]}, "run_times": {"this_property": ["r²SCAN+SOC single point with band energies, 7 runs (12 atoms, 96 k-points): from 14 s (bands at 6 k-points) to 28 s (bands at 65 k-points) on 16 vCPUs (AMD EPYC), summing to 2.5 min.", "Gaussian-process model of a hybrid's correction to the bands, 3 runs: 2 s each on 4 vCPUs (AMD EPYC), summing to 6 s.", "HSE06+SOC single point with band energies, 2 runs (12 atoms, 20 k-points, light settings): 78 s (bands at 12 k-points) and 1.7 min (bands at 18 k-points) on 16 vCPUs (AMD EPYC).", "r²SCAN+SOC single point with band energies, 5 runs (12 atoms, 96 k-points): from 43 s (bands at 110 k-points) to 2.7 min (bands at 111 k-points) on 16 vCPUs (Intel Xeon), summing to 7.0 min.", "BoltzTraP2, band interpolation and Boltzmann transport, 3 runs (12 atoms, 9 bands): from 13 s (409 irreducible k-points) to 21 s (779 irreducible k-points) on 4 vCPUs (Intel Xeon), summing to 53 s.", "BoltzTraP2, band interpolation and search for valleys (12 atoms, 9 bands, 232 irreducible k-points): 4 s on 4 vCPUs (Intel Xeon).", "Together these used 3.4 vCPU-hours."]}}